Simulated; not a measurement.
{"formula": "CaS2O3·6H2O", "space_group": "P-1", "property": "Seebeck coefficient against doping and temperature", "of": {"carriers": "electrons"}, "method": {"name": "Boltzmann equation at a constant relaxation time, on r²SCAN's bands with spin–orbit coupling and without rVV10", "program": "The DFT code and BoltzTraP2 26.3.1", "known_error": "In our only tests with gaps over 1 eV in r²SCAN, on three oxides and TiCoSb, whose gaps reach 2.2 eV, it fell short of all 14 measured coefficients, typically by a third. Our checks add no k-points between the lines that a note describes, so a value can occasionally be off by several times what they show, above all where many bands cross near an edge, as in a supercell."}, "notes": ["Each mass is that of one parabolic band with as many electrons and the same conductivity or Seebeck coefficient.", "The values without an axis are for grains of all orientations side by side. In so low a symmetry the axes are the conductivity's principal ones, which are found anew at each doping and temperature.", "While one sign of carrier conducts, the coefficient depends on how the relaxation time changes with energy, and not on its length. The second set of values has scattering in proportion to the density of states, which in doped crystals missed measurements by more, nearly always falling short, and sometimes had the wrong sign.", "The highest power factor is sought among the dopings of 10¹⁷ to 10²¹ per cm³ that give the coefficient the carriers' own sign, and leave the Fermi level within 0.5 eV of the gap.", "Doping only moves the Fermi level in the static crystal's bands, which is crude at 10²¹ per cm³. Phonon drag and polarons are left out, and whether the crystal can be so doped or so heated isn't calculated.", "The remaining notes are on the crystal's structure and ground state.", "The gap in r²SCAN+rVV10 is typically 20 to 30% too narrow, by our tests."], "values": {"net_doping_per_cm3": [1e+18, 1e+19, 1e+20, 1e+21], "seebeck_coefficient_microvolt_per_K": {"300 K": [-476, -282, -122, -44], "600 K": [-605, -408, -223, -81], "900 K": [-676, -478, -284, -109]}, "seebeck_coefficient_with_scattering_by_density_of_states_microvolt_per_K": {"300 K": [-409, -215, -46, 51], "600 K": [-517, -320, -130, 26], "900 K": [-591, -393, -197, -19]}, "seebeck_coefficient_by_axis_microvolt_per_K": {"best conducting": {"300 K": [-486, -293, -134, -38], "600 K": [-612, -415, -228, -72], "900 K": [-674, -476, -280, -96]}, "second": {"300 K": [-473, -280, -120, -64], "600 K": [-615, -418, -236, -111], "900 K": [-698, -500, -307, -139]}, "third": {"300 K": [-449, -254, -77, 4], "600 K": [-550, -353, -163, -26], "900 K": [-624, -426, -231, -64]}}, "conductivity_over_relaxation_time_1e18_per_ohm_m_s": {"300 K": [0.03, 0.3, 2.4, 9.3], "600 K": [0.016, 0.16, 1.4, 7.2], "900 K": [0.0091, 0.09, 0.84, 5.4]}, "conductivity_over_relaxation_time_by_axis_1e18_per_ohm_m_s": {"best conducting": {"300 K": [0.049, 0.48, 4.2, 19], "600 K": [0.029, 0.28, 2.6, 14], "900 K": [0.016, 0.16, 1.5, 9.7]}, "second": {"300 K": [0.025, 0.24, 1.9, 7.9], "600 K": [0.013, 0.13, 1.2, 6.7], "900 K": [0.0081, 0.081, 0.76, 5.4]}, "third": {"300 K": [0.017, 0.16, 1.1, 1.2], "600 K": [0.0064, 0.063, 0.49, 1.3], "900 K": [0.0028, 0.027, 0.24, 1.1]}}, "fermi_level_above_the_conduction_band_bottom_eV": {"300 K": [-0.08, -0.01, 0.07, 0.19], "600 K": [-0.24, -0.12, 0.01, 0.16], "900 K": [-0.45, -0.27, -0.08, 0.12]}, "conductivity_mass_in_electron_masses": {"300 K": [0.93, 0.95, 1.2, 3.0], "600 K": [1.7, 1.8, 2.0, 3.9], "900 K": [3.1, 3.1, 3.3, 5.2]}, "seebeck_mass_in_electron_masses": {"300 K": [0.87, 0.88, 0.99, 1.5], "600 K": [1.2, 1.2, 1.3, 1.4], "900 K": [1.4, 1.4, 1.4, 1.3]}, "highest_power_factor_over_relaxation_time_1e10_W_per_m_K2_s": {"300 K": 3.6, "600 K": 7.6, "900 K": 8.7}, "doping_at_that_power_factor_per_cm3": {"300 K": 8e+19, "600 K": 2e+20, "900 K": 3e+20}, "seebeck_coefficient_at_that_power_factor_microvolt_per_K": {"300 K": -137, "600 K": -167, "900 K": -187}, "gap_of_these_bands_eV": 4.85}, "structure": {"cell": {"a": 5.708, "b": 7.355, "c": 11.074, "alpha": 72.07, "beta": 80.68, "gamma": 87.53}, "sites": [["Ca", "2i", 0.0895, 0.3903, 0.2635], ["H", "2i", -0.0102, 0.7783, 0.0988], ["H", "2i", 0.0329, 0.0395, 0.6163], ["H", "2i", 0.0722, 0.3355, 0.5464], ["H", "2i", 0.1317, 0.9689, 0.7459], ["H", "2i", 0.1707, 0.7297, 0.4744], ["H", "2i", 0.1922, 0.6594, 0.931], ["H", "2i", 0.2623, 0.7804, 0.1029], ["H", "2i", 0.3035, 0.3869, -0.0071], ["H", "2i", 0.3587, 0.6645, 0.8034], ["H", "2i", 0.3576, 0.189, 0.0893], ["H", "2i", 0.4462, 0.0633, 0.3535], ["H", "2i", 0.4619, 0.2226, 0.416], ["S", "2i", 0.3789, 0.1004, 0.8537], ["S", "2i", 0.4454, 0.3014, 0.6803], ["O", "2i", -0.0007, 0.7335, 0.5014], ["O", "2i", 0.0336, 0.9304, 0.6938], ["O", "2i", 0.137, 0.7068, 0.0886], ["O", "2i", 0.222, 0.5968, 0.8637], ["O", "2i", 0.2269, 0.4128, 0.6554], ["O", "2i", 0.3061, 0.3181, 0.0835], ["O", "2i", 0.3579, 0.576, 0.321], ["O", "2i", 0.4352, 0.2013, 0.3367], ["O", "2i", 0.4859, 0.7981, 0.4182]], "relaxed_in": "r²SCAN+rVV10", "starting_structure": "a measured one from the Crystallography Open Database"}, "ground_state": {"method": "r²SCAN+rVV10", "program": "dft", "energy_above_hull_meV_per_atom": 12, "magnetic_order": "none"}, "notes_on_the_results": {"notes": ["The bands have a gap of 4.85 eV, against a gap of 4.85 eV without spin–orbit coupling.", "Within 0.3 eV of their bottom, the conduction bands have minima at Γ (one valley) and at Γ (one valley, 0.23 eV higher).", "The sums count the calculated bands' states within 1.2 eV of the band edges, with BoltzTraP2's limit on the Fermi function's argument (fd._FD_XMAX) set to 60. For the second set, our script finds the mean squared velocity at each energy in bins of 0.005 meV, on up to eight randomly shifted k-meshes.", "BoltzTraP2 interpolated the bands from 472 k-points that symmetry leaves distinct, and misses further points near the edges by about 1 meV. The crystal's lattice planes lie up to 10.4 Å apart, so each k-point near a band edge was put on a line of 12 across the zone, at right angles to those planes. As a check, the sums were repeated with lines of half as many, and with a Fourier series that is smoother from one line to the next, each time with other random shifts. That changes the given tables of Seebeck coefficients and conductivities by 3% or less, with a coefficient's size taken as at least 86 μV/K and at most 500.", "The remaining notes are on the crystal's structure and ground state.", "Its volume ends 5% smaller than in the measured structure from which it began. The calculation leaves out thermal and zero-point expansion."]}, "run_times": {"this_property": ["r²SCAN single point, 2 runs (48 atoms): 9 s (24 k-points) and 19 s (96 k-points) on 16 vCPUs (AMD EPYC).", "r²SCAN single point with band energies, 2 runs (48 atoms, 24 k-points): 11 s (bands at 22 k-points) and 30 s (bands at 103 k-points) on 16 vCPUs (AMD EPYC).", "r²SCAN+SOC single point with band energies, 3 runs (48 atoms, 24 k-points): from 30 s (bands at 20 k-points) to 70 s (bands at 50 k-points) on 16 vCPUs (Intel Xeon), summing to 2.7 min.", "r²SCAN+SOC single point with band energies, 2 runs (48 atoms, 24 k-points): 5.7 min (bands at 182 k-points) and 7.7 min (bands at 183 k-points) on 16 vCPUs (Intel Xeon).", "BoltzTraP2, band interpolation and Boltzmann transport, 3 runs (48 atoms, 9 bands): from 12 s (295 irreducible k-points) to 18 s (472 irreducible k-points) on 4 vCPUs (AMD EPYC), summing to 47 s.", "BoltzTraP2, band interpolation and search for valleys (48 atoms, 9 bands, 113 irreducible k-points): 3 s on 4 vCPUs (AMD EPYC).", "Together these used 4.7 vCPU-hours."]}}